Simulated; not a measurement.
{"formula": "La3Al2Ge2", "space_group": "Immm", "property": "electric field gradients and quadrupole couplings", "method": {"name": "r²SCAN", "program": "dft", "known_error": "In our tests on 74 crystals, none a known magnet or with a U, 83 quadrupole couplings lay typically 10% from the measured ones, but small ones can be far off, and in four salts with nearly degenerate d orbitals Fe's Mössbauer splittings were mostly 1.6 to 3 times too large."}, "notes": ["The gradients are for atoms at rest. Vzz is the tensor's principal value of largest size. A coupling is the size of eQVzz/h, for the isotope's tabulated quadrupole moment Q (Stone, IAEA, INDC(NDS)-0833, 2021). A site's number counts its element's sites in the structure's order.", "The gradients are those of the magnetic state, whose order, uneven filling of the orbitals or slight distortion can give a site a gradient or an asymmetry that the structure's symmetry forbids. Where it makes a site's atoms differ, the largest is given. An NQR line leaves out the hyperfine field of that order, which would split it.", "The remaining notes are on the crystal's structure and ground state.", "r²SCAN can give a metal moments that are too large, or that the real one lacks, and can choose the wrong order."], "caution": "Some of these results are doubtful; see the notes after them.", "values": {"sites": {"La1": {"Vzz_1e21_V_per_m2": -9.25, "asymmetry": 0.02, "isotope": "139La", "quadrupole_coupling_size_MHz": 46.1, "highest_NQR_line_MHz": 9.87}, "La2": {"Vzz_1e21_V_per_m2": 1.83, "asymmetry": 0.7, "isotope": "139La", "quadrupole_coupling_size_MHz": 9.1, "highest_NQR_line_MHz": 1.85}, "Al": {"Vzz_1e21_V_per_m2": 0.99, "asymmetry": 0.05, "Vzz_axis": "along a", "isotope": "27Al", "quadrupole_coupling_size_MHz": 3.51, "highest_NQR_line_MHz": 1.05}, "Ge": {"Vzz_1e21_V_per_m2": -3.52, "asymmetry": 0.34, "isotope": "73Ge", "quadrupole_coupling_size_MHz": 16.7, "highest_NQR_line_MHz": 2.75}}}, "structure": {"cell": {"a": 4.175, "b": 4.549, "c": 19.331}, "sites": [["La", "2a", 0, 0, 0], ["La", "4j", 0.5, 0, 0.1873], ["Al", "4i", 0, 0, 0.4341], ["Ge", "4j", 0.5, 0, 0.3591]], "relaxed_in": "r²SCAN", "starting_structure": "a guess, made by putting other elements into a known structure and scaling its cell"}, "ground_state": {"method": "r²SCAN", "program": "dft", "energy_above_hull_meV_per_atom": 0, "magnetic_order": "antiferromagnetic"}, "notes_on_the_results": {"notes": ["By Löwdin's projections, Al's p orbital along the axis of Vzz holds 0.66 electrons, and the two across it 0.79 each on average. These counts move charge from anions to cations, so they compare only between sites with like neighbours, and to about 0.03 electron. In our tests an imbalance of under 0.2 electron followed the gradient poorly.", "At La1, La2 and Ge, a coarser mesh of k-points may change the gradient by up to a quarter, or by 0.04 × 10²¹ V/m² where it is small.", "The remaining notes are on the crystal's structure and ground state.", "Learned potentials relaxed some other structures of this formula and put them higher, and DFT didn't calculate them, so one may still be lower."]}, "run_times": {"this_property": ["r²SCAN single point with electric field gradients, 2 runs (14 atoms, spin-polarised): 29 s (252 k-points) and 50 s (546 k-points) on 16 vCPUs (AMD EPYC).", "r²SCAN single point (14 atoms, 256 k-points, spin-polarised): 61 s on 16 vCPUs (Intel Xeon).", "Together these used 37 vCPU-minutes."]}}